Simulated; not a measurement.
{"formula": "HgCd7Te8", "space_group": "F-43m", "property": "surface energy and band edges", "of": {"face": "(1 1 0)", "terminations": ["Cd4Te4, with HgCd3Te4 at 2.30 Å beneath it as cut", "HgCd3Te4, with Cd4Te4 at 2.30 Å beneath it as cut"]}, "method": {"name": "r²SCAN+rVV10 on a slab, with HSE06 for the band edges that are marked so", "program": "dft", "known_error": "In our tests on ten faces, ionisation energies were on average 0.4 eV off in HSE06 and 0.8 in r²SCAN, and up to 1.1 and 1.7 too low (MgO), and seven faces' affinities 0.3 and 0.4 eV off on average, and up to 0.9 and 1.2; the surface energy is untested."}, "notes": ["The cut breaks 5.8 Cd–Te (2.82 Å) and 0.8 Hg–Te (2.83 Å) bonds per nm², for the two new faces together.", "The slab's two sides differ, so its energy and stress are their means, and any pair of numbers is in the order of the terminations.", "The slab is bare and stoichiometric. A learned potential (PET-OMat) chose its cut and starting positions, from which r²SCAN+rVV10 relaxed it, with its middle held. A reconstruction may have been missed.", "The remaining notes are on the crystal's structure and ground state.", "Without spin–orbit coupling, a narrow gap in r²SCAN+rVV10 of a compound of Sb, Te, Hg or Tl can be too wide as well as too narrow.", "With spin–orbit coupling a gap in r²SCAN+rVV10 is usually too narrow, so it needn't be nearer the real one than the gap without."], "caution": "The crystal's structure or ground state is in some doubt; see the notes after the results.", "structure": {"cell": {"a": 13.037}, "sites": [["Hg", "4a", 0, 0, 0], ["Cd", "4b", 0.5, 0.5, 0.5], ["Cd", "24g", 0.0003, 0.25, 0.25], ["Te", "16e", 0.375, 0.375, 0.375], ["Te", "16e", 0.8747, 0.8747, 0.8747]], "relaxed_in": "r²SCAN+rVV10", "starting_structure": "an ordered model of a disordered alloy, made by putting other elements into a structure from the Materials Project or the Crystallography Open Database and relaxing it with the learned potential PET-OMat", "slab": {"atoms": 80, "thickness_A": 23.0, "surface_cell": {"a": 9.22, "b": 13.04, "gamma": 90.0}}}, "values": {"mean_surface_energy_J_per_m2": 0.36, "ionisation_energy_eV": [5.44, 5.48], "electron_affinity_eV": [4.58, 4.62], "ionisation_energy_hse06_eV": [5.66, 5.7], "electron_affinity_hse06_eV": [4.39, 4.42], "mean_tensile_surface_stress_averaged_over_directions_N_per_m": 0.3, "outer_atoms_move_out_from_slab_middle_A": [{"Te": 0.24, "Cd": -0.6}, {"Cd": -0.6, "Hg": -0.61, "Te": 0.23}]}, "ground_state": {"method": "r²SCAN+rVV10", "program": "dft", "energy_above_hull_meV_per_atom": 2, "magnetic_order": "none"}, "notes_on_the_results": {"notes": ["The values leave out spin–orbit coupling, which takes the crystal's gap from 0.86 to 0.61 eV, and can move both band edges.", "Another cut of this face gives 0.43 J/m².", "The remaining notes are on the crystal's structure and ground state.", "The ground state's band edges weren't searched for again with spin–orbit coupling, so its gap with that may be too wide."]}, "run_times": {"this_property": ["The learned potential PET-OMat, first guess at the structure, which DFT may not use (16 atoms): 9 s on 4 vCPUs (AMD EPYC).", "The learned potential PET-OMat, screening and relaxations of candidate slabs, 4 runs (at most 128 atoms): from 37 s (1 face) to 3.0 min (7 faces) on 16 vCPUs, summing to 6.2 min.", "r²SCAN+rVV10 single point, 17 runs: from 26 s (32 atoms, 16 k-points, cell with vacuum) to 8.0 min (96 atoms, 18 k-points, cell with vacuum) on 16 vCPUs (AMD EPYC), summing to 41 min.", "r²SCAN+rVV10 single point, 5 runs: from 41 s (32 atoms, 4 k-points, cell with vacuum) to 80 s (16 atoms, 96 k-points) on 4 vCPUs (AMD EPYC), summing to 5.6 min.", "r²SCAN+rVV10 relaxation in a fixed cell, 6 runs (cell with vacuum): from 38 s (32 atoms, 9 k-points, 7 steps) to 4.6 min (80 atoms, 6 k-points, 7 steps) on 16 vCPUs (AMD EPYC), summing to 14 min.", "r²SCAN+rVV10 single point with band energies, 3 runs (cell with vacuum): from 68 s (48 atoms, 16 k-points, bands at 8 k-points) to 5.9 min (80 atoms, 12 k-points, bands at 12 k-points) on 16 vCPUs (AMD EPYC), summing to 12 min.", "r²SCAN+rVV10 single point with band energies, 2 runs (16 atoms, bands at 1 k-point): 14 s (3×3×3 k-mesh) and 19 s (4×4×4 k-mesh) on 4 vCPUs (AMD EPYC).", "HSE06 single point (16 atoms, 3×3×3 k-mesh): 31 s on 16 vCPUs (AMD EPYC).", "HSE06 single point, 2 runs (48 atoms, 4 k-points, cell with vacuum): 63 min to 2.3 h each on 32 vCPUs.", "HSE06 single point (32 atoms, 4 k-points, cell with vacuum): 24 min on 16 vCPUs (AMD EPYC).", "Together these used 135 vCPU-hours.", "These runs were for 6 cuts of its faces together."]}}